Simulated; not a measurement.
{"formula": "HfN", "space_group": "Fm-3m", "property": "optical response and colour of a metal", "method": {"name": "r²SCAN", "program": "dft", "known_error": "In our tests on 21 metals, its reflectance near 633 nm missed the measured one by 4 percentage points in the median, but by 19 to 28 in copper, TiN and AuAl₂, and in an earlier test by 38 in VN."}, "notes": ["The spectrum is that of independent particles, without local fields or spin–orbit coupling. The free electrons' damping isn't calculated, but taken as 0.1 eV. The transitions between bands are smeared by 0.1 eV, and their lifetimes, which would smooth peaks and dips, are left out.", "A reflectance is a flat surface's at normal incidence, and the colour is that of its mirror reflection in daylight. They and ε are means over polarisations. The film is free-standing and has that mean ε, and the sunlight is AM1.5G. The sphere is far smaller than the wavelength, and a value for a range is a mean over photon energy.", "The lowest plasmon is taken as the first energy at which ε₁ rises through zero with an ε₂ under 2, or under 5 if that zero is sharp. The strongest peak of energy loss can lie far higher.", "The remaining notes are on the crystal's structure and ground state.", "A real form can lie above another if it is made at high pressure or temperature. DFT can also misrank two forms, as r²SCAN puts rutile above anatase, and hcp Co above bcc."], "caution": "The crystal's structure or ground state is in some doubt; see the notes after the results.", "values": {"unscreened_plasma_energy_of_free_electrons_eV": 9.33, "lowest_plasmon_eV": 3.57, "interband_onset_eV": null, "width_of_clear_window_above_plasmon_eV": 0.13, "reflectance_percent": {"450 nm": 86, "550 nm": 94, "633 nm": 96, "650 nm": 96}, "permittivity_at_633_nm": {"ε1": -17, "ε2": 1.6}, "interband_ε2": {"0.5 eV": 4.4, "0.75 eV": 1.9, "1 eV": 1.1, "1.25 eV": 0.79, "1.5 eV": 0.6, "2 eV": 0.41, "3 eV": 0.72, "5 eV": 1.9}, "plasmonic_quality_−ε1/ε2_at_633_nm": 11, "colour_CIELAB": {"L*": 97, "a*": -1, "b*": 5, "C*": 5}, "sunlight_absorbed_by_an_opaque_piece_percent": 8, "daylight_through_a_10_nm_film_percent": 59, "absorption_of_a_small_sphere_in_water_um2_per_um3": {"400 to 700 nm": 65, "700 to 1350 nm": 0.46}, "mean_interband_ε2_from_800_to_2500_nm": 1.5}, "measured": ["Measured on HfN (Fm-3m): plasma energy 8.01 eV (film, 295 K, Drude-Lorentz fit to published optical spectra).", "Measured on HfN (Fm-3m): plasma energy 7.3 eV (film, 295 K, Drude-Lorentz fit to published optical spectra)."], "structure": {"cell": {"a": 4.525}, "sites": [["Hf", "4a", 0, 0, 0], ["N", "4b", 0.5, 0.5, 0.5]], "relaxed_in": "r²SCAN", "starting_structure": "a measured one from the Crystallography Open Database"}, "ground_state": {"method": "r²SCAN", "program": "dft", "energy_above_hull_meV_per_atom": 39, "magnetic_order": "none"}, "notes_on_the_results": {"notes": ["With the transitions between bands, the lowest plasmon lies at 3.57 eV, where the mean ε₁ rises through zero and ε₂, with the free electrons' part, is 1.1.", "The mean ε₂ of the transitions between bands is already over 1 at 0.3 eV, the lowest energy that is looked at, so no onset is given. But it falls under 1 higher up. Counting only energies below 5 eV, it stays there longest from 1.08 eV, and that stretch ends at 3.70 eV. It stays under 1 from the plasmon up to 3.70 eV, which is a clear window of 0.13 eV.", "Between 0.5 and 5 eV, a small sphere of it in water absorbs with its most prominent peak at 2.98 eV, where its cross-section for each volume is 305 μm² per μm³ and ε is −3.5 + 1.0i. The sphere's plasmon needs ε₁ near −3.5 and a small ε₂.", "The remaining notes are on the crystal's structure and ground state.", "The crystal lies 39 meV per atom above another structure of this formula, one from OQMD in space group P6_3/mmc."]}, "run_times": {"this_property": ["r²SCAN single point with independent-particle optics (2 atoms, 14×14×14 k-mesh, 14 empty bands): 13 s on 4 vCPUs (AMD EPYC)."]}}